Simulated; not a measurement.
{"formula": "Cu14AgGa", "space_group": "Amm2", "property": "electric field gradients and quadrupole couplings", "method": {"name": "r²SCAN", "program": "dft", "known_error": "In our tests on 74 crystals, 83 quadrupole couplings of various elements lay typically 10% from the measured ones, and within 25% four times in five, though small ones can be far off."}, "caution": "Some of these results are doubtful; see the notes after them.", "structure": {"cell": {"a": 8.393, "b": 5.158, "c": 8.887}, "sites": [["Cu", "2a", 0, 0, 0], ["Cu", "2a", 0, 0, 0.4987], ["Cu", "4c", 0.2412, 0, 0.6642], ["Cu", "4c", 0.249, 0, 0.1654], ["Cu", "4d", 0, 0.2477, 0.2487], ["Cu", "4e", 0.5, 0.249, 0.583], ["Cu", "8f", 0.2415, 0.2475, 0.418], ["Ag", "2b", 0.5, 0, 0.8335], ["Ga", "2b", 0.5, 0, 0.3339]], "relaxed_in": "r²SCAN", "starting_structure": "a calculated one from the Alexandria database"}, "values": {"sites": null}, "ground_state": {"method": "r²SCAN", "program": "dft", "energy_above_hull_meV_per_atom": 44, "magnetic_order": "none"}, "notes_on_the_results": {"notes": ["The gradients are for atoms at rest. Vzz is the tensor's principal value of largest size, in 10²¹ V/m², and η its asymmetry. C_Q is the size of eQVzz/h, for ⁶³Cu, which has spin 3/2 and Q = −220 mb (Stone, IAEA, INDC(NDS)-0833, 2021). A site's number counts its element's sites in the structure's order. None is given as a value, since a gradient at Cu didn't settle.", "The gradient at Cu1 didn't settle, since its Vzz of about −0.40 changes by 0.14 on a coarser mesh of k-points.", "The gradient at Cu2 didn't settle, since its Vzz of about −0.42 changes by 0.25 on a coarser mesh of k-points.", "The gradient at Cu3 didn't settle, since its Vzz of about −0.19 changes by 0.18 on a coarser mesh of k-points.", "At Cu4, Vzz = +0.88 along its bonds to Cu and Ga and η = 0.85, so ⁶³Cu has C_Q = 4.69 MHz and its NQR line at 2.61 MHz. A coarser mesh of k-points changes it by 14%.", "The gradient at Cu5 didn't settle, since its Vzz of about −0.25 changes by 0.18 on a coarser mesh of k-points.", "At Cu6, Vzz = +1.83 towards a neighbouring Ga and η = 0.62, so ⁶³Cu has C_Q = 9.72 MHz and its NQR line at 5.16 MHz. A coarser mesh of k-points changes it by 12%.", "At Cu7, Vzz = +0.95 along its bonds to Cu and Ga and η = 0.73, so ⁶³Cu has C_Q = 5.03 MHz and its NQR line at 2.73 MHz. A coarser mesh of k-points changes it by 14%.", "By Löwdin's projections, Cu4's d orbitals hold 9.79 electrons, and dxy + dx²−y² − (dxz + dyz)/2 − dz² is +0.02, with z along the axis of Vzz; Cu6's d orbitals hold 9.78 electrons, and dxy + dx²−y² − (dxz + dyz)/2 − dz² is +0.04, with z along the axis of Vzz; Cu7's d orbitals hold 9.80 electrons, and dxy + dx²−y² − (dxz + dyz)/2 − dz² is +0.02, with z along the axis of Vzz. These counts move charge from anions to cations, so they compare only between sites with like neighbours, and to about 0.03 electron. A positive imbalance makes Vzz more positive, but uneven p orbitals, which aren't counted, often outweigh it.", "Vzz at other sites: Ag −2.59 (with η = 0.99, so of unsure sign), Ga +0.89 (with η = 0.91, so of unsure sign).", "At another element's site that isn't called unsure, a coarser mesh of k-points may change the gradient by up to a quarter, or by 0.04 × 10²¹ V/m² where it is small."]}, "run_times": {"this_property": ["r²SCAN single point with electric field gradients, 2 runs (16 atoms): 60 s (500 k-points) and 2.9 min (1,080 k-points) on 16 vCPUs (Intel Xeon).", "r²SCAN single point (16 atoms, 1,080 k-points): 2.5 min on 16 vCPUs (Intel Xeon).", "Together these used 1.7 vCPU-hours."]}}